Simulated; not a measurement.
{"formula": "Ti3MoRh2", "space_group": "P4/mmm", "property": "Bader charges", "method": {"name": "r²SCAN, with Bader's analysis of the density", "program": "our DFT code", "known_error": "In our tests on over 100 crystals, our DFT code's and VASP's mean charges of an element differed by 0.01 e in the median, and by about 0.3 e at most, in perchlorates, where our DFT code's match a calculation with all the electrons."}, "notes": ["Sites are numbered by element in the order of the structure's list, and are given only where an element's atoms differ by 0.05 e or more.", "A Bader charge is not an oxidation state: in a salt it's usually smaller, and in an alloy it also counts how the atoms share the space.", "Our own script averages the atoms' charges, and gives any maximum of the density on a bond between two like atoms of a non-metal or metalloid to those atoms.", "Electrons between the atoms, as in an electride, count as an atom's unless the density has a maximum there."], "caution": "The crystal's structure or ground state is in some doubt; see the notes after the results.", "values": {"mean_charges_e": {"Ti": 1.33, "Mo": -1.1, "Rh": -1.44}, "charges_of_unlike_sites_e": {"Ti1": 1.5, "Ti2": 1.25}, "mean_basin_volumes_Å3": {"Ti": 9.8, "Mo": 19.9, "Rh": 20.4}}, "structure": {"cell": {"a": 3.118, "c": 9.28}, "sites": [["Ti", "1a", 0, 0, 0], ["Ti", "2g", 0, 0, 0.3374], ["Mo", "1d", 0.5, 0.5, 0.5], ["Rh", "2h", 0.5, 0.5, 0.1595]], "relaxed_in": "r²SCAN", "starting_structure": "a calculated one from the Open Quantum Materials Database"}, "ground_state": {"method": "r²SCAN", "program": "our DFT code", "energy_above_hull_meV_per_atom": 47, "magnetic_order": "none"}, "notes_on_the_results": {"notes": ["The remaining notes are on the crystal's structure and ground state.", "Another structure of this formula, one built by analogy with a form of Hf₃MoRh₂, in space group P-3m1, lies 47 meV per atom below the crystal."]}, "run_times": {"this_property": ["Our DFT code, r²SCAN single point with Bader charges (6 atoms, 968 k-points): 16 s on 4 vCPUs (AMD EPYC)."]}}